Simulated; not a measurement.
{"step": "C2H5* → C2H4* + H*", "face": "PtSi(011)", "about": "Part of a network of reactions for the thermal atomic layer deposition of PtSi on itself. The slab was cut from the crystal at rev-vdW-DF2's lattice (a = 5.657, b = 3.626, c = 5.967 Å), and is 8.2 Å thick, with its lowest 50% of atoms held and Si outermost. In rev-vdW-DF2 it had the lowest surface energy of 37 endings of 9 low-index faces that aren't polar, each in its smallest cell, at chemical potentials midway between those of the film's equilibria with its two neighbouring solids. In rev-vdW-DF2's tests of this slab with Cl, CO and an adatom, a finer k-mesh than the energies' moved an energy of adsorption by up to 0.02 eV (1.4%), and more held layers by 0.11 eV (9.7%), where the percentages are of those energies' mean size.", "method": "Plane-wave PAW DFT in our DFT code. rev-vdW-DF2 made the structures and vibrations, from starts that learned potentials proposed, and r²SCAN+rVV10, optB88-vdW and RPBE are single points on those structures. optB88-vdW is close kin to rev-vdW-DF2, so their agreement shows little, and RPBE has no dispersion, so it binds large fragments too weakly. A star marks what is adsorbed. Each fragment is alone in its cell on a clean face, where a film that grows is crowded and rough. Energies are electronic, with no zero-point energy unless they say so. The slab is Pt48Si48, with its lowest 48 atoms held, in a cell of 1.58 nm² by 25 Å, with a dipole correction. Its k-mesh is 2×2 shifted for structures and 2×2 shifted for energies, which are extrapolated from a Gaussian smearing of 0.2 eV. Each energy had a search for lower electronic states. rev-vdW-DF2's also tested for a magnet, and the other methods have spin only where it found one. Wavenumbers are with the slab held still, so by the reduced mass the stretch of a bond to one of its atoms is too low, by up to about half where that atom is much the lighter. Reactants and products are each at their lowest found, and apart, from runs that aren't among those timed here. Atoms count as bonded within 1.22 times the sum of their covalent radii plus 0.1 Å, and hollows of different stacking aren't told apart.", "search": "The learned potential PET-MAD began 18 scans and 40 guesses with the bonds half made, and refined the lowest, which it also tried at 24 other places. Another learned potential climbed from 32 copies of the lowest tops. DFT tried 2 of the lowest paths, and a lower one may exist. Moves between sites and conformers are taken to be faster than the step. One calculator jumped between all these structures, which is the likely cause of any warning on its trajectory's energy.", "known_errors": ["Against 15 barriers of small molecules on Ru, Rh, Ir and NiAl, derived from measurements (three are those of functionals that match molecular beams, one of them RPBE), the mean absolute error was 0.41 eV (46% of the mean size) in rev-vdW-DF2, 0.50 (55%) in r²SCAN+rVV10, 0.35 (39%) in optB88-vdW and 0.16 (18%) in RPBE. On average rev-vdW-DF2 put the 7 from the gas 0.56 eV (77%) too low, the 5 splittings on the surface 0.29 eV (31%) too low and the 3 recombinations 0.28 eV (22%) too high. In rev-vdW-DF2, 29 differences between them of over 0.2 eV (0.87 on average) were 58% off, and 86% had the right sign. So rev-vdW-DF2 missed our pass mark (0.2 eV and 25%, with differences under 50% off and 85% right in sign). RPBE met it. Trends between faces are barely tested. No measured case had a halogen, a precursor or a large ligand, or was on Mo or a silicide.", "A random 162 steps were searched again on PET-MAD alone, about three times as hard and from another seed. In rev-vdW-DF2 its top was over 0.1 eV lower (about 14% of a typical barrier) in 24, and that much higher in 11. Only 10 of the lower ones were converged saddles that lead to the products, and those were at most 0.5 eV lower.", "As a test of the program alone, VASP made r²SCAN+rVV10 single points on the same structures for 1099 steps of smaller fragments without spin. Its barriers differed from our DFT code's by a mean 0.004 eV (0.6% of their mean size), and by at most 0.03."], "outcome": "The top is a saddle that was converged on DFT's forces, with a negative curvature along its mode. DFT relaxations from its two sides gave the structures before and after it. Those could stop at 0.05 eV/Å, so either may be a shelf and no true minimum.", "top_above_the_reactants_eV": {"rev-vdW-DF2": 1.56, "r²SCAN+rVV10": 1.63, "optB88-vdW": 1.59, "RPBE": 1.55, "range": "0.08 eV, 5% of their mean size (0.07 eV without RPBE)"}, "reaction_energy_eV": {"rev-vdW-DF2": -0.13, "r²SCAN+rVV10": -0.3, "optB88-vdW": -0.1, "RPBE": -0.13, "range": "0.20 eV, 121% of their mean size (0.20 eV without RPBE)", "signs": "agree"}, "rates": {"about": "By transition-state theory, at kT/h over the highest in free energy of the top and the two sides, with no tunnelling, diffusion or count of equivalent paths. Where two fragments meet, a constant is per site, and is to be multiplied by both coverages. The adsorbate's atoms vibrate harmonically on a rigid slab, with imaginary modes and those under 50 cm⁻¹ raised to that, which understates the entropy of what is loosely bound.", "°C": [200, 300, 400], "forward": {"rev-vdW-DF2_zero_point_change_to_the_top_eV": -0.18, "rev-vdW-DF2_prefactor_over_the_top_at_300_°C_per_s": "4.8e+12", "log10_rate_constant_per_s": {"rev-vdW-DF2": [-2.1, 0.5, 2.4], "r²SCAN+rVV10": [-2.9, -0.1, 1.9], "optB88-vdW": [-2.4, 0.3, 2.2], "RPBE": [-2.0, 0.6, 2.5], "range": [0.9, 0.7, 0.6], "range_without_RPBE": [0.8, 0.6, 0.5]}}, "backward": {"rev-vdW-DF2_zero_point_change_to_the_top_eV": -0.08, "rev-vdW-DF2_prefactor_over_the_top_at_300_°C_per_s": "5.4e+13", "log10_rate_constant_per_s": {"rev-vdW-DF2": [-3.5, -0.4, 1.7], "r²SCAN+rVV10": [-6.1, -2.6, -0.1], "optB88-vdW": [-3.4, -0.3, 1.8], "RPBE": [-3.4, -0.3, 1.9], "range": [2.7, 2.3, 2.0], "range_without_RPBE": [2.7, 2.3, 1.9]}}}, "in_rev-vdW-DF2": {"apart": {"C2H5*": "C to 1 Si", "C2H4*": "C to 1 Si (×2)", "H*": "H to 1 Si"}, "along_the_path": {"before": {"eV_against_the_top_on_the_structures_mesh": -1.53, "parting_C4–H6_Å": 1.1, "bonded": "C to 1 Si"}, "top": {"eV_against_the_top_on_the_structures_mesh": 0.0, "parting_C4–H6_Å": 1.97, "bonded": "C to 1 Si; H to 1 Si"}, "after": {"eV_against_the_top_on_the_structures_mesh": -0.85, "parting_C4–H6_Å": 3.07, "bonded": "C to 1 Si; C to 1 Pt; H to 1 Si"}}, "at_the_top": {"bonds_to_the_slab_Å": {"C1–Si(s)": [2.06], "H6–Si(s)": [1.56]}, "own_bonds_Å": {"C1–H2": 1.1, "C1–H3": 1.1, "C1–C4": 1.42, "C4–H5": 1.09, "C4–H7": 1.09}, "bader_charge_e": -0.74, "bader_charges_e": {"C1": -0.43, "H2": 0.05, "H3": 0.06, "C4": -0.04, "H5": 0.06, "H6": -0.51, "H7": 0.06}, "work_function_eV": {"clean": 5.07, "with_it": 4.58}, "largest_move_of_a_slab_atom_Å": 0.11, "wavenumbers_cm-1": "508i 66 128 158 265 394 451 660 802 858 914 945 1141 1215 1390 1451 1706 2945 3028 3060 3160", "structure_Å": "C1 0.00 0.00 1.96; H2 0.11 -1.03 2.33; H3 -1.05 0.33 1.92; C4 0.88 0.96 2.53; H5 0.58 2.01 2.59; H6 2.32 1.67 1.40; H7 1.74 0.64 3.11; Si(s) 0.14 -0.37 -0.07; Si(s) 2.52 2.09 -0.09"}}, "run_times": ["a search for a fragment's poses with the learned potential PET-MAD (103 atoms): 156 s on 16 vCPUs (AMD EPYC).", "a search for a step's saddles with the learned potential PET-MAD (103 atoms): 1,306 s on 16 vCPUs (AMD EPYC).", "rev-vdW-DF2 search for a saddle and its ends in our DFT code, with the learned potential PET-MAD choosing the steps (103 atoms): 1,155 s on 16 vCPUs (AMD EPYC).", "rev-vdW-DF2 relaxation of a slab in our DFT code (96 atoms): 43 s on 16 vCPUs (AMD EPYC).", "rev-vdW-DF2 single point on a slab in our DFT code, with a search for lower electronic states, 3 runs (96 to 103 atoms): 25 to 407 s each on 16 vCPUs (AMD EPYC).", "r²SCAN+rVV10 single point on a slab in our DFT code, with a search for lower electronic states, 2 runs (96 to 103 atoms): 137 to 146 s each on 16 vCPUs (AMD EPYC).", "optB88-vdW single point on a slab in our DFT code, with a search for lower electronic states, 2 runs (96 to 103 atoms): 42 to 49 s each on 16 vCPUs (AMD EPYC).", "RPBE single point on a slab in our DFT code, with a search for lower electronic states, 2 runs (96 to 103 atoms): 25 to 39 s each on 16 vCPUs (AMD EPYC).", "searches for saddles and their ends with a learned potential, and not DFT (103 atoms): 29 s on one shared H100.", "rev-vdW-DF2 force constants of an adsorbate by finite differences in our DFT code, 2 runs (103 atoms): 567 to 1,622 s each on 16 vCPUs (AMD EPYC, Intel Xeon)."]}